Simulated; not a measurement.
{"formula": "ZrSe2", "space_group": "P-3m1", "property": "band gap", "method": {"name": "HSE06, without phonons or spin–orbit coupling, but for the values that name the coupling", "program": "dft"}, "notes": ["The change that spin–orbit coupling makes to the gap is from HSE06 made self-consistent with it.", "In our tests on 16 gaps under 4 eV, HSE06 with the coupling was 0.2 eV narrower than measured on average, and it can be 1 eV narrower in an ionic crystal."], "values": {"band_gap_eV": 0.96, "gap_type": "indirect", "valence_top_at": "Γ", "conduction_bottom_at": "L", "least_direct_gap_eV": 1.8, "least_direct_gap_at": "Γ", "band_gap_with_spin_orbit_eV": 0.81, "least_direct_gap_with_spin_orbit_eV": 1.63}, "measured": ["Measured: band gap 1.12 eV (single crystal, optical absorption).", "Measured: band gap 1.1 eV (1T).", "Measured: smallest direct gap 1.61 eV."], "structure": {"cell": {"a": 3.788, "c": 6.183}, "sites": [["Zr", "1a", 0, 0, 0], ["Se", "2d", "1/3", "2/3", 0.2537]], "relaxed_in": "r²SCAN+rVV10", "starting_structure": "a calculated one from the Materials Project"}, "ground_state": {"method": "r²SCAN+rVV10", "program": "dft", "energy_above_hull_meV_per_atom": 0, "band_gap_eV": 0.59, "magnetic_order": "none"}, "notes_on_the_results": {"on_the_method": {"known_error": "In our tests on 27 semiconductors to which it gave under 1 eV, HSE06 missed the measured gap by 0.2 eV on average."}}, "run_times": {"this_property": ["HSE06 single point with band energies (3 atoms, 240 k-points, bands at 3 k-points): 14 s on 16 vCPUs (AMD EPYC).", "r²SCAN+SOC single point with band energies (3 atoms, 196 k-points, with a search for the band edges): 45 s on 4 vCPUs (Intel Xeon).", "HSE06+SOC single point with band energies (3 atoms, 240 k-points, bands at 1 k-point): 86 s on 16 vCPUs (Intel Xeon).", "r²SCAN single point, 2 runs (3 atoms): 1 s (144 k-points) and 2 s (576 k-points) on 4 vCPUs (AMD EPYC).", "r²SCAN single point with band energies, 3 runs (3 atoms, 320 k-points): from 2 s (bands at 33 k-points) to 4 s (bands at 12 k-points) on 4 vCPUs, summing to 9 s.", "Together these used 30 vCPU-minutes."]}}